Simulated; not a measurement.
{"subject": "Diffusion of one Pd adatom on Ta(100)", "series": ["Adatoms on Ta(100), in which the adatom changes", "Pd adatoms on metals' bcc (100) faces, in which the substrate's metal changes"], "substrate": "The cell has Ta₉₆ and one adatom, in 13.18 × 13.18 Å at 90°, and is 23.7 Å high. It was cut from the bcc crystal (a = 3.294 Å in r²SCAN+rVV10), and its lowest 32 atoms are held. The clean slab was relaxed in each semilocal method, also from one random shake, which found nothing lower by over 0.02 eV. No other reconstruction was tried, whatever the real face does.", "method": {"r²SCAN+rVV10": "Plane-wave PAW in the DFT code, with a cutoff of 450 eV (the middle of a smooth one), 3 × 3 k-points centred on Γ, Gaussian smearing of 0.15 eV extrapolated to zero, and a dipole correction. Sites and saddles were run without spin, unless a test of each found a lower magnetic state. Each site and saddle is converged to 0.03 eV/Å on DFT's own forces, and each saddle's DFT curvature along its path is negative or nearly zero, unless a doubt says otherwise. Forces had an SCF tolerance of 1e-6 eV an atom, which is looser than the default. Each energy had the default, and the program's search for lower electronic states.", "PBEsol": "Converged in the same way at its own lattice constant (-0.4%), with a cutoff of 420 eV. Its points began at r²SCAN+rVV10's, and it had no search of its own for other sites or paths.", "RPBE": "Converged in the same way at its own lattice constant (+1.4%), with a cutoff of 420 eV. Its points began at r²SCAN+rVV10's, and it had no search of its own for other sites or paths.", "search": "The learned potential PET-MAD-S v1.6.0, corrected to this case's 12 r²SCAN+rVV10 points, proposed the structures. From 5 unlike places it found 1 site and traced 1 path between sites, and 2 exchanges with one surface atom, of which DFT followed the lowest if it came within about 0.6 eV of the hops. Every energy here is DFT's, but which sites a saddle joins, and the stability of each point in other directions, rest on that corrected potential. An exchange that DFT didn't follow can still end far below the adatom's lowest site.", "left_out": "The energies have no zero-point or thermal part, and no spin–orbit coupling. The cell is neutral, and the surface has no defects but those named."}, "known_errors": ["Against 87 measured barriers on flat faces, mostly of metals, r²SCAN+rVV10's median error is 26% (0.08 eV), more often too high than too low, which misses our mark of 20%. Between cases that share an adatom or a substrate and differ by over 0.1 eV, it has the right order in 169 of 186 pairs, with a mean error of 47% of the mean difference. The measurements have errors too, and those of different laboratories sometimes differ severalfold. On the 67 that all three have, the median errors are 25% in r²SCAN+rVV10, 26% in PBEsol and 19% in RPBE.", "Against 26 measured adsorption energies of metal atoms, nearly all on metals, r²SCAN+rVV10's median error is 26% (0.53 eV; always guessing the measured median gives 15%), and it binds too strongly in 21. That misses our mark of 10%.", "A harder search from other starts, begun on another potential, was made for 24 random cases of this sort. It changed none of 31 barriers by over 0.03 eV, and 2 more had a value in only one of the searches. Rearranged structures are only met by chance, and it met one over 0.1 eV below the usual search's lowest in 1 of those cases. In one its lowest site was 1.6 eV (20%) higher.", "In 15 random cases on flat metals, two more layers with a finer k-mesh and more vacuum changed barriers by a mean of 0.01 eV (2% of their mean size) and at most 0.03 eV, and adsorption energies by a mean of 0.04 eV (1% or less of their mean size) and at most 0.14 eV. In 1 case the larger cell gave no barrier. In one more the two cells' lowest sites were unlike structures, 2.8 eV apart.", "In 11 random cases on flat metals, a wider cell changed barriers by a mean of 0.01 eV (3% of their mean size) and at most 0.07 eV, and adsorption energies by a mean of 0.04 eV (1% of their mean size) and at most 0.11 eV. In one more the two cells' lowest sites were unlike structures, 1.1 eV apart."], "meanings": "An adsorption energy is from the clean slab and the free atom, and is negative where the atom binds. A barrier for hopping is the highest saddle on the lowest route that was found from the adatom's lowest site to a copy of it, less that site's energy. A structure counts as rearranged, and not as a site, if an atom of the slab has left its place, or if the adatom lies over 2 Å below where it would touch the slab from above (by covalent radii).", "energies_eV": {"barrier for hopping, in the easiest direction": {"r²SCAN+rVV10": 1.211, "PBEsol": 1.219, "RPBE": 0.995}, "adsorption energy": {"r²SCAN+rVV10": -5.696, "PBEsol": -5.695, "RPBE": -4.558}}, "agreement_between_methods": ["The barrier for hopping spans 0.224 eV among these 3 methods, or 20% of their mean size.", "The adsorption energy spans 1.138 eV among these 3 methods, or 21% of their mean size.", "They agree on the sign of each energy that more than one of them gives."], "rates_per_second": {"about": "At 25, 100, 250 and 400 °C, for crossing one copy of that saddle from the site that its barrier counts from, by transition-state theory with no tunnelling or recrossing. Every method takes r²SCAN+rVV10's prefactors, which treat the adatom alone, on a held slab, as a quantum harmonic oscillator. The prefactors haven't been checked against measurements, and an error of 0.1 eV in a barrier changes a rate 49-fold at 25 °C and 5.6-fold at 400 °C.", "hopping, in the easiest direction": {"prefactor": "2.5e12, 2.5e12, 2.5e12, 2.5e12 (from vibrations of 2.8, 2.8 and 4.3 THz at the site, and 2.7 and 4.9 THz across the saddle)", "r²SCAN+rVV10": "8.3e-9, 1.1e-4, 5.3e0, 2.1e3", "PBEsol": "6.1e-9, 8.4e-5, 4.4e0, 1.8e3", "RPBE": "3.7e-5, 8.9e-2, 6.4e2, 8.7e4", "fastest_over_slowest": "6.1e3, 1.1e3, 1.4e2, 48"}}, "routes_in_r²SCAN+rVV10": {"barrier for hopping, in the easiest direction": "Routes of this height span the whole plane. On the corrected potential one of them has 1 move, of 3.3 Å, and advances by (3.3, 0.0) Å."}, "sites_and_saddles_in_r²SCAN+rVV10": {"lowest site": {"place": "a fourfold hollow", "nearest_neighbours_A": "2 Ta at 2.72, 2 Ta at 2.73, 1 Ta at 3.09", "height_over_the_clean_slab's_outermost_atom_A": 1.57, "most_displaced_atom_of_the_slab": "Ta, by 0.08 Å", "adatom's_Bader_charge_e": -0.98, "adatom's_Hirshfeld_moment_muB": 0.0, "change_in_the_work_function_eV": 0.05, "atoms_around_the_adatom_A": "Pd 0.00 0.00 0.00; Ta 1.60 1.60 -1.52; Ta 1.60 -1.60 -1.52; Ta -1.60 1.60 -1.52; Ta -1.60 -1.60 -1.52; Ta 0.00 0.00 -3.09"}, "saddle of the hop": {"energy_over_the_lowest_site_eV": 1.211, "place": "a bridge", "nearest_neighbours_A": "2 Ta at 2.53", "height_over_the_clean_slab's_outermost_atom_A": 2.05, "most_displaced_atom_of_the_slab": "Ta, by 0.10 Å", "adatom's_Bader_charge_e": -0.79, "adatom's_Hirshfeld_moment_muB": 0.0, "change_in_the_work_function_eV": 0.04, "adatom's_rough_share_of_the_motion_along_the_path": 0.95, "atoms_around_the_adatom_A": "Pd 0.00 0.00 0.00; Ta 0.00 1.57 -1.98; Ta 0.00 -1.57 -1.98; Ta -1.64 0.00 -3.56; Ta 1.65 0.00 -3.56; Ta -3.22 1.60 -2.03; Ta -3.22 -1.61 -2.03; Ta 3.22 1.60 -2.03; Ta 3.22 -1.61 -2.03"}}, "clean_surface": {"work_function_eV": {"r²SCAN+rVV10": 3.9, "PBEsol": 3.87, "RPBE": 3.62}, "top_layer's_d_band_centre_from_the_Fermi_level_eV": {"r²SCAN+rVV10": {"Ta": 0.92}}}, "free_atom": {"moment_muB": {"r²SCAN+rVV10": 0.0, "PBEsol": 0.0, "RPBE": 0.0}}, "run_times": ["r²SCAN+rVV10 relaxation of a bulk metal in the DFT code (1 atoms): 12 s on 8 vCPUs (AMD EPYC).", "r²SCAN+rVV10 relaxation of a clean slab (96 atoms): 1,426 s on 16 vCPUs (AMD EPYC).", "search for sites and paths on the learned potential PET-MAD-S v1.6.0 (97 atoms): 118 s on 8 vCPUs (AMD EPYC).", "r²SCAN+rVV10 single points that steer the search in the DFT code, 3 runs (97 atoms): 27 to 47 s each on one H100.", "search for sites and paths on the learned potential PET-MAD-S v1.6.0, corrected to the DFT points so far, 2 runs (97 atoms): 140 to 224 s each on 8 vCPUs (AMD EPYC, Intel Xeon).", "r²SCAN+rVV10 points that settle a minimum, and its search for lower states, in the DFT code (97 atoms): 95 s on one H100.", "r²SCAN+rVV10 points that settle a saddle, and its search for lower states, in the DFT code (97 atoms): 86 s on one H100.", "r²SCAN+rVV10 single point of a clean slab, with the search for lower states, in the DFT code (96 atoms): 3,203 s on 16 vCPUs (AMD EPYC).", "r²SCAN+rVV10 states of a free atom in the DFT code (1 atoms): 108 s on 8 vCPUs (AMD EPYC).", "r²SCAN+rVV10 single points for the adatom's vibrations in the DFT code, 2 runs (97 atoms): 39 to 43 s each on one H100.", "PBEsol relaxation of a bulk metal in the DFT code (1 atoms): 8 s on 8 vCPUs (AMD EPYC).", "PBEsol relaxation of a clean slab, 2 runs (96 atoms): 50 to 502 s each on 16 vCPUs (AMD EPYC).", "PBEsol single point of a clean slab, with the search for lower states, in the DFT code (96 atoms): 601 s on 16 vCPUs (AMD EPYC).", "PBEsol states of a free atom in the DFT code (1 atoms): 14 s on 8 vCPUs (AMD EPYC).", "PBEsol points that settle a minimum, and its search for lower states, in the DFT code (97 atoms): 42 s on one H100.", "PBEsol points that settle a saddle, and its search for lower states, in the DFT code (97 atoms): 51 s on one H100.", "RPBE relaxation of a bulk metal in the DFT code (1 atoms): 9 s on 8 vCPUs (AMD EPYC).", "RPBE relaxation of a clean slab, 2 runs (96 atoms): 108 to 612 s each on 16 vCPUs (AMD EPYC, Intel Xeon).", "RPBE single point of a clean slab, with the search for lower states, in the DFT code (96 atoms): 774 s on 16 vCPUs (Intel Xeon).", "RPBE states of a free atom in the DFT code (1 atoms): 18 s on 8 vCPUs (AMD EPYC).", "RPBE points that settle a minimum, and its search for lower states, in the DFT code (97 atoms): 47 s on one H100.", "RPBE points that settle a saddle, and its search for lower states, in the DFT code (97 atoms): 77 s on one H100."]}